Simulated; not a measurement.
{"formula": "CaAg7Zn5", "space_group": "Imm2", "property": "orbital make-up of the electronic states", "method": {"name": "r²SCAN, with Löwdin's projections of the states", "program": "our DFT code", "known_error": "In our tests on 61 crystals, our DFT code and VASP agreed within 0.05 eV on a centre and 1 point on a share nine times in ten, but another choice of orbitals often changes a share by 10 to 60% of itself, and typically moves a centre by 0.1 eV, or by 0.3 for an early metal's d and 0.7 for a metal's p."}, "notes": ["Our DFT code projects the states on free atoms' orbitals, made orthogonal by Löwdin's method, and our own script averages over energy, so counts and shares are approximate.", "A shell's centre is the mean energy of the middle 80% of its filled states, over all its element's atoms, and its marks are the means around their 10% and 90% points. Its count includes its share of the bonds, so a formally empty shell has one too.", "In our tests against measurement (in arXiv:1505.05245 and arXiv:2007.11150), r²SCAN put the d states of Zn and Cd 1.6 to 3.2 eV too high.", "Energies are from the Fermi level, and states are counted down to −12 eV, or −17 for Zn 3d. A shell may have gaps between its marks, so its centre is a mean and needn't be a level. Weight in a distant band can pull a mark far out, and the centre too.", "Densities of states are of both spins, and are converged to about 5%, except beside narrow peaks and in dips. Those at the Fermi level are averaged over about 0.1 eV, so beside a steep edge they take in its tail.", "The empty d shell of Ca is projected on for the shares, and not for the counts.", "The d shell of Ca is wide enough to take in part of the neighbours' states, so its weight at the Fermi level can be too high."], "caution": "Some of these results are doubtful; see the notes after them.", "structure": {"cell": {"a": 5.184, "b": 9.223, "c": 9.28}, "sites": [["Ca", "2a", 0, 0, 0], ["Ag", "2a", 0, 0, 0.3463], ["Ag", "2a", 0, 0, 0.6502], ["Ag", "2b", 0, 0.5, 0.2805], ["Ag", "4d", 0, 0.2906, 0.5064], ["Ag", "4d", 0, 0.3484, 0.0017], ["Zn", "2b", 0, 0.5, 0.7285], ["Zn", "8e", 0.2502, 0.2529, 0.7542]], "relaxed_in": "r²SCAN", "starting_structure": "a calculated one from the Alexandria database"}, "values": {"filled_shells": {"Ag 4d": {"electrons_per_atom": 9.9, "centre_eV": -5.1, "lower_mark_eV": -6.3, "upper_mark_eV": -4.0}, "Zn 3d": {"electrons_per_atom": 10.0, "centre_eV": -7.72, "lower_mark_eV": -8.2, "upper_mark_eV": -7.0}}, "states_at_the_fermi_level_per_eV_per_atom": 0.31, "mean_states_per_eV_per_atom_in_ranges_from_the_fermi_level": {"−1.5 to 0 eV": 0.28, "−0.3 to 0 eV": 0.33, "0 to 0.3 eV": 0.31, "0 to 1.5 eV": 0.31}, "shares_at_the_fermi_level_percent": {"Ca 3d": 11, "Ag 4d": 6, "Zn 3d": 1, "the rest": 82}, "states_at_the_fermi_level_per_eV_per_atom_of_its_element": {"Ca 3d": 0.45, "Ag 4d": 0.037, "Zn 3d": 0.006}}, "ground_state": {"method": "r²SCAN", "program": "our DFT code", "energy_above_hull_meV_per_atom": 2, "magnetic_order": "none"}, "notes_on_the_results": {"notes": ["Within 1.5 eV of the Fermi level the density of states, per eV and atom and averaged over about 0.1 eV, is highest (0.38) at +1.45 eV. Within 1.5 eV of the Fermi level it is lowest (0.23) at −1.40 eV.", "The rest of the states lies in shells that aren't named, such as most elements' outer s, or in no orbital, as between the atoms. At the Fermi level it is so large that the named shells are a poor description. Most metals' empty p shells aren't projected on, so their neighbours' counts and shares take in part of that weight."]}, "run_times": {"this_property": ["Our DFT code, r²SCAN single point with density of states, 2 runs (13 atoms, 8×8×8 k-mesh, 15×15×15 k-mesh for the density of states): 2.2 to 2.4 min each on 16 vCPUs (AMD EPYC).", "Of these, the runs added for the analysis of the shells (methods run: r²SCAN) used 35 vCPU-minutes.", "Of these, the runs added for the analysis of the Fermi level (methods run: r²SCAN) used 38 vCPU-minutes.", "A calculation may also rest on runs that weren't added for it."]}}